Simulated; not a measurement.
{"formula": "GdNbO4", "space_group": "C2/c", "property": "altermagnetism and spin splitting", "method": {"name": "r²SCAN", "program": "dft", "known_error": "Its classing of a given order agreed with a second analysis for all 137 antiferromagnets in our tests, so it is as sure as the calculated order and structure."}, "notes": ["The remaining notes are on the crystal's structure and ground state.", "In a wide-gap oxide of Ti, V, Nb, Ta, Mo or W, the gap in r²SCAN is typically 0 to 15% below the measured edge of absorption, by our tests.", "r²SCAN can choose the wrong magnetic order, or give one to a crystal that really has none."], "structure": {"cell": {"a": 7.151, "b": 11.12, "c": 5.127, "beta": 131.62}, "sites": [["Gd", "4e", 0, 0.1286, 0.25], ["Nb", "4e", 0, 0.6072, 0.25], ["O", "8f", 0.1571, 0.2909, 0.6611], ["O", "8f", 0.2444, 0.4674, 0.1968]], "relaxed_in": "r²SCAN", "starting_structure": "a calculated one from the Materials Project"}, "values": {"is_altermagnet": false, "largest_spin_moment_within_a_sphere_μB": 6.88}, "ground_state": {"method": "r²SCAN", "program": "dft", "energy_above_hull_meV_per_atom": 0, "magnetic_order": "antiferromagnetic"}, "notes_on_the_results": {"notes": ["In the calculated order, spins are opposed in all of the Gd–Gd pairs at 3.80 Å and in all at 3.84 Å. The real crystal's pattern can be another.", "It isn't an altermagnet, since an inversion takes one spin's atoms to the other's, which makes the two spins' bands the same at every k-point. None of the orders that were searched is one."]}}